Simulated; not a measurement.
{"formula": "Ag2MnO2(PO4)", "space_group": "C2/m", "property": "band gap", "method": {"name": "HSE06, without phonons or spin–orbit coupling", "program": "dft", "known_error": "In our tests on 44 magnetic insulators of 3d metals, HSE06 missed the measured gap, mostly an edge of absorption, by 0.7 eV on average, and was usually too wide."}, "notes": ["HSE06's band edges were sought on its k-mesh, at points where the ground state's bands lie at or near their edges, and where its own levels pointed to a narrower gap. So a place that symmetry doesn't fix is usually taken from those bands, and is only rough.", "HSE06 can hold up moments and open a false gap in a compound that is really a metal, as many with one d electron or a mixed valence are.", "Coordinates of k are in the reciprocal axes of the conventional cell.", "The remaining notes are on the crystal's structure and ground state.", "r²SCAN+U can choose the wrong magnetic order, or give one to a crystal that really has none."], "caution": "The crystal's structure or ground state is in some doubt; see the notes after the results.", "structure": {"cell": {"a": 12.726, "b": 6.347, "c": 5.935, "beta": 88.51}, "sites": [["Ag", "8j", 0.1364, 0.237, 0.0927], ["Mn", "4i", 0.106, 0, 0.5624], ["P", "4i", 0.3517, 0, 0.3625], ["O", "4i", 0.0219, 0, 0.2969], ["O", "4i", 0.1785, 0, 0.8214], ["O", "4i", 0.2308, 0, 0.3379], ["O", "4i", 0.404, 0, 0.126], ["O", "8j", 0.1137, 0.3041, 0.507]], "relaxed_in": "r²SCAN+U (U = 1.7 eV on Mn)", "starting_structure": "a calculated one from the Open Quantum Materials Database"}, "values": {"band_gap_eV": 0.85, "gap_type": "direct", "valence_top_at": "near k = (0, 0.53, 0.5)", "conduction_bottom_at": "near k = (0, 0.53, 0.5)", "least_direct_gap_eV": 0.85, "sizes_of_the_largest_moments_within_atomic_spheres_μB": {"Mn": 2.58, "O": 0.43, "Ag": 0.18}}, "ground_state": {"method": "r²SCAN+U", "program": "dft", "energy_above_hull_meV_per_atom": 90, "band_gap_eV": 0.0, "magnetic_order": "ferromagnetic"}, "notes_on_the_results": {"notes": ["Both edges belong to the majority spin.", "The structure was relaxed as a metal's, since r²SCAN+U leaves it no gap.", "The remaining notes are on the crystal's structure and ground state.", "Started from a learned potential's guess instead, DFT relaxes the crystal into another form, with space group C2/m and 12.12 Å³ per atom, which is 5 meV per atom lower.", "The crystal comes out as a metal with its U, which suits insulators: a U favours moments, and an order of charges or orbitals that would open a gap can be missed."]}, "run_times": {"this_property": ["HSE06 single point with band energies, 5 runs (20 atoms, 70 k-points, spin-polarised): from 11 min to 19 min (both of those: bands at 17 k-points) on 16 vCPUs (AMD EPYC), summing to 68 min.", "PBEsol+U single point, 6 runs (20 atoms, 15 k-points, spin-polarised): 15 to 35 s each on 4 vCPUs, summing to 2.6 min.", "PBEsol+U search for the lowest filling of the orbitals (20 atoms, 15 k-points, spin-polarised, light settings): 15 s on 4 vCPUs (Intel Xeon).", "Together these used 18 vCPU-hours."]}}